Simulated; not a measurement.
{"formula": "BaZrO3", "space_group": "R-3c", "property": "point defect", "of": {"defect": "La on Ba's site"}, "method": {"name": "HSE06 supercell at one k-point, with the atoms held where r²SCAN left them after a search in PBEsol, and corrected for its size", "program": "VASP 6.6.1, with our DFT code for the band gap and the permittivities, and pydefect 0.10.1 for the correction"}, "notes": ["Charges from +1 to −1 were calculated, in a supercell of 60 atoms whose images lie 10.3 Å apart. There, at one mean-value k-point, away from Γ, VASP relaxed eight defect structures with PBEsol, and then, with r²SCAN, the best at each charge that the defect held. A relaxation stops, often at its first step in the second functional, once it is predicted to gain under 4 meV more in the first or 8 meV in the second, and that gain is counted. One that runs out of steps may have up to 50 meV left. The size correction (after Kumagai and Oba) uses a static permittivity of 53 to 54 by axis.", "Only the nearest neighbours are listed, so longer bonds may be left out.", "The remaining notes are on the crystal's structure and ground state.", "The gap in r²SCAN is typically 20 to 30% too narrow, by our tests."], "caution": "Some of these results are doubtful; see the notes after them.", "structure": {"cell": {"a": 5.947, "c": 14.564}, "sites": [["Ba", "6a", 0, 0, 0.25], ["Zr", "6b", 0, 0, 0], ["O", "18e", 0.4921, 0, 0.25]], "relaxed_in": "r²SCAN", "starting_structure": "a calculated one from the Open Quantum Materials Database"}, "values": {"host_band_gap_eV": 4.7, "stable_charges": null, "transition_levels": [{"charges": "+1/0", "above_valence_band_eV": null, "below_conduction_band_eV": null}]}, "ground_state": {"method": "r²SCAN", "program": "our DFT code", "energy_above_hull_meV_per_atom": 0, "magnetic_order": "none"}, "notes_on_the_results": {"notes": ["VASP then ran HSE06 on two of the defect's structures and on the perfect cell, with the atoms held. Those are the states that were stable in r²SCAN or might become so, with any other spin that lay lowest in PBEsol but that neither of the two could hold, and the hybrid hasn't tested any other charge. The valence-band top is the perfect cell's highest level, moved by r²SCAN's step from its k-point to the true top, and the gap of 4.7 eV is HSE06's by our DFT code.", "The study in r²SCAN has these doubts. At a charge of 0 the electron settles on La, whose empty 4f levels r²SCAN puts too low, so that charge's energy and levels aren't settled. The hybrid ran only on its structures, so a level beside a charge of 0 isn't settled here either.", "As the Fermi level rises through the gap, the defect's charge seems to go from +1 to 0. (+1/0) isn't settled: at a charge of 0, the study in r²SCAN, with self-interaction taken out, traps its electron, and the hybrid binds it less than that study does, and by under 0.6 eV if at all, on a structure from that study. It isn't known whether the defect can turn negative.", "Counting from the valence-band top, the study from r²SCAN's energies, in the same gap, has (+1/0) at 4.29 eV. That study's energy at a charge of 0 isn't plain r²SCAN's, whose self-interaction tends to spread a carrier. The trapped electron's energy is taken from its orbital, as calculated in the same structure without that carrier. Not all of that study's levels are settled.", "At a charge of +1, it has 10 O at 2.57 to 3.15 Å, where Ba had 12 O at 2.93 to 3.02 Å (of which 2 O are now 3.22 Å away).", "With self-interaction taken out, the study in r²SCAN traps an electron 0.41 eV from the conduction-band bottom, at a charge of 0. Methods can differ by half an eV or more on such a carrier, even on one structure.", "Where La has a partly filled d or f shell, its levels are less sure, since its structures and spins come from semilocal functionals, and a hybrid too can misplace such a shell. At a charge of −1 the extra electrons spread widely from each of the search's usual starting structures that settled in PBEsol, whose conduction band lies too low. So three distorted starting structures were relaxed again at a k-point where that band lies 0.17 eV higher. None gave a settled structure with those electrons localised in the gap. A DX centre isn't ruled out.", "These further numbers aren't settled. A state at a charge of 0 isn't counted, since a carrier is bound less than in r²SCAN with its self-interaction taken out. If it is counted, then by HSE06's own states, at +1 and 0, (+1/0) lies 0.68 eV inside the conduction band. The energy of so spread an electron depends on the cell. At its one k-point, the perfect crystal's lowest empty level lies 0.45 eV above the conduction-band bottom, and the electron gains up to 0.15 eV by exchange with itself.", "No starting structure put a second electron into the first one's distortion, so a state with two may lie lower than any here, which would deepen its level or add one.", "HSE06 often makes so wide a gap too narrow, by a few tenths of an eV or, in the widest, by over 2 eV, so levels may lie further from one edge or both than is given, and one just inside the true gap may be missed.", "The remaining notes are on the crystal's structure and ground state.", "The crystal's structure is within 0.1 Å of space group Pm-3m."], "on_the_method": {"known_error": "Twenty donors' levels were 0.13 eV from measured ones on average, but the eight deeper than 0.1 eV were 0.3 off and the worst 1.2."}}, "run_times": {"this_property": ["Our DFT code, r²SCAN single point, 2 runs (10 atoms): 6 s (4×4×4 k-mesh) and 10 s (7×7×7 k-mesh) on 4 vCPUs (AMD EPYC).", "Our DFT code, HSE06 single point (10 atoms, 50 k-points): 11 s on 16 vCPUs (AMD EPYC).", "Our DFT code, r²SCAN single point with band energies (10 atoms, 5×5×5 k-mesh, bands at 4 k-points): 7 s on 4 vCPUs (AMD EPYC).", "Our DFT code, r²SCAN DFPT Γ-point phonons, permittivity and Born charges with their ground state (10 atoms, 4×4×4 k-mesh, further k-points of its own for the field's response): 14 s on 16 vCPUs (AMD EPYC).", "pydefect, finite-size charge corrections, 13 runs: 2 to 4 s each on 4 vCPUs (AMD EPYC), summing to 33 s.", "Its runs, timed or not, include those on the perfect crystal, and the semilocal search for the defect's structures."]}}